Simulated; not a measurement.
{"formula": "Cs3CaNp2O9", "space_group": "P3m1", "property": "magnetic ground state among collinear orders", "method": {"name": "r²SCAN+U (U = 1 eV on Np)", "program": "dft", "known_error": "Our tests don't give its error for the magnetic order of a compound of Np or Pu, and it can choose the wrong order, or give one to a crystal that really has none."}, "notes": ["The moments are spins alone, and a site's is that within a sphere whose radius is about 0.4 of its atom's shortest bond.", "A label such as Np1 counts that element's sites, in the structure's order.", "The values with spin–orbit coupling rest on a further run, with no atom moved and the spins started along c. All the others leave it out. A small change in an actinide's spin doesn't show that the coupling matters little.", "The moments on neptunium are the spins alone, without the orbital moment, which opposes the spin and is usually as large or larger. The real moments on neptunium, and their order, may be quite different, or they may vanish.", "With spin–orbit coupling a gap in r²SCAN+U is usually too narrow, so it needn't be nearer the real one than the gap without.", "With a U, an order of the f orbitals can distort a crystal far more than it really does."], "caution": "Some of these results are doubtful; see the notes after them.", "values": {"magnetic_order": "ferromagnetic", "kind_of_order_is_decided_in_this_method": false, "net_moment_μB_per_formula_unit": 1.0, "magnetisation_T": 0.045, "site_moments_μB": {"Np1": 1.04, "Np2": -0.04, "O1": -0.06}, "with_spin_orbit": {"sizes_of_spin_moments_μB": {"Np": {"from": 0.04, "to": 0.96}}, "net_spin_moment_μB_per_formula_unit": 0.94}, "without_it_on_the_same_k_points": {"sizes_of_spin_moments_μB": {"Np": {"from": 0.04, "to": 1.04}}, "net_spin_moment_μB_per_formula_unit": 1.0}, "list_of_orders": [{"order": "spins opposed in 2/3 of the Np1–Np1 pairs at 6.23 Å and all at 7.64 Å", "energy_meV_per_magnetic_atom": -0.1}, {"order": "spins opposed in none of the Np1–Np1 pairs at 6.23 Å and all at 7.64 Å", "energy_meV_per_magnetic_atom": 0.0}, {"order": "parallel spins", "energy_meV_per_magnetic_atom": 0}, {"order": "spins opposed in 2/3 of the Np1–Np1 pairs at 6.23 Å and none at 7.64 Å", "energy_meV_per_magnetic_atom": 0.1}]}, "structure": {"cell": {"a": 6.226, "c": 7.64}, "sites": [["Cs", "1a", 0, 0, 0], ["Cs", "1b", "1/3", "2/3", 0.3416], ["Cs", "1c", "2/3", "1/3", 0.6569], ["Ca", "1a", 0, 0, 0.5058], ["Np", "1b", "1/3", "2/3", 0.8369], ["Np", "1c", "2/3", "1/3", 0.1588], ["O", "3d", 0.1824, 0.8176, 0.6891], ["O", "3d", 0.505, 0.495, 0.0032], ["O", "3d", 0.8157, 0.1843, 0.308]], "relaxed_in": "r²SCAN+U (U = 1 eV on Np)", "starting_structure": "a calculated one from the Alexandria database"}, "ground_state": {"method": "r²SCAN+U", "program": "dft", "energy_above_hull_meV_per_atom": 94}, "notes_on_the_results": {"notes": ["By their coarse meshes of k-points, the list's energies can be several meV off.", "The lowest orders that were compared lie within 1 meV per magnetic atom of each other, so in this method the crystal would order only below about 10 K, if at all, unless other pairs of spins couple more strongly.", "The crystal's relaxation began in space group P-3m1 with 15 atoms in the primitive cell, and didn't keep that symmetry.", "The magnetic order is undecided, since the lowest states are too close to rank with confidence. One of them has opposed spins and no net moment, and the values are for another.", "This is the lowest state found from five collinear starts. The list's distances and energies, per magnetic atom, are from rougher runs with fewer k-points, on the structure relaxed from parallel spins. With the full k-points, and relaxed only where that promised a gain, the best other state lies within 0.1 meV per magnetic atom of it. The list leaves out the state without moments, which lies at +935. The atoms that count as magnetic here are half of the Np.", "The electrons with a U may settle in several states, and this is the lowest that a search found in this cell. The orbitals with a U have less symmetry than the starting structure, and the atoms were free to follow. A run that starts from free atoms' orbitals, with high parallel spins, ends instead in a metal. That lies 18 meV per atom above the lowest state that a search of the orbitals finds, with both on a starting guess that a learned potential had relaxed and DFT hadn't."]}}